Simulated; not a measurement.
{"formula": "NaH", "space_group": "Fm-3m", "property": "relaxed structure and ground state", "method": {"name": "rVV10", "program": "VASP 6.6.1", "in_general": "The crystal is relaxed with density functional theory in VASP, a plane-wave PAW code, using rVV10, a nonlocal van der Waals functional, with spin. DFT starts from a learned potential's guess (PET-MAD or PET-OMat) where that lies near the starting structure, and from the starting structure too where the guess goes far. A few collinear magnetic orders are tried wherever a moment survives, and the relaxation keeps the starting symmetry unless such an order lowers it. All this is at 0 K, for perfectly ordered crystals, without zero-point energy, spin–orbit coupling or a Hubbard U. VASP gives the energies, forces and stresses, and our own optimiser moves the atoms and the cell, with the stress corrected for the finite cutoff."}, "values": {"volume_Å3_per_atom": 13.67, "density_g_per_cm3": 1.46, "formation_energy_eV_per_atom": -0.28, "band_gap_eV": 3.85, "least_direct_gap_eV": 4.71, "magnetic_order": "none"}, "structure": {"cell": {"a": 4.782}, "sites": [["Na", "4a", 0, 0, 0], ["H", "4b", 0.5, 0.5, 0.5]], "relaxed_in": "rVV10", "starting_structure": "a measured one from the Crystallography Open Database", "before_relaxation": {"space_group": "Fm-3m", "cell": {"a": 4.88}, "sites": [["Na", "4a", 0, 0, 0], ["H", "4b", 0.5, 0.5, 0.5]]}}, "measured": ["Measured at an unlisted temperature: a = 4.880 Å (Wyckoff, Crystal Structures, volume 1, 1963; COD 9008680). The relaxed volume is 5.9% smaller."], "notes_on_the_results": {"notes": ["Relaxed NaH: space group Fm-3m, 2 atoms in the primitive cell, 13.67 Å³ per atom, 1.46 g/cm³", "Neighbours: Na has 6 H at 2.39 Å [NaH₆ octahedron]. H has 6 Na at 2.39 Å. The shortest Na–Na distance is 3.38 Å.", "Formation energy: −0.280 eV per atom, from bcc Na (space group Im-3m) and H₂ molecules.", "Magnetism: no moments survive from a start with parallel spins.", "Band gap (rVV10): 3.85 eV, indirect, from W to L. The least direct gap is 4.71 eV, at L."]}, "run_times": {"this_calculation": ["VASP, rVV10 single point, 2 runs (2 atoms): 8 s (6×6×6 k-mesh, spin-polarised, light settings) and 8 s (9×9×9 k-mesh) on 16 vCPUs.", "The learned potential PET-OMat, finite-difference Hessian to precondition DFT's relaxation (2 atoms): 9 s on 4 vCPUs (AMD EPYC).", "VASP, rVV10 relaxation (2 atoms, 6×6×6 k-mesh, 4 steps): 17 s on 16 vCPUs (Intel Xeon).", "VASP, rVV10 single point with band energies (2 atoms, 7×7×7 k-mesh, bands at 80 k-points): 20 s on 16 vCPUs (Intel Xeon).", "Together these used 15 vCPU-minutes."]}}